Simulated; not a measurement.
{"formula": "Ni2MnSn", "space_group": "Fm-3m", "property": "relaxed structure and ground state", "method": {"name": "optB86b-vdW", "program": "VASP 6.6.1", "in_general": "The crystal is relaxed with density functional theory in VASP, a plane-wave PAW code, using optB86b-vdW, a nonlocal van der Waals functional, with spin. DFT starts from a learned potential's guess (PET-MAD or PET-OMat) where that lies near the starting structure, and from the starting structure too where the guess goes far. A few collinear magnetic orders are tried wherever a moment survives, and the relaxation keeps the starting symmetry unless such an order lowers it. All this is at 0 K, for perfectly ordered crystals, without zero-point energy, spin–orbit coupling or a Hubbard U. VASP gives the energies, forces and stresses, and our own optimiser moves the atoms and the cell, with the stress corrected for the finite cutoff.", "caveats": ["This functional's exchange is a GGA's, which makes a magnetic insulator's gap far too narrow, or closes it. In our test rev-vdW-DF2 gave NiCl₂ 1.0 eV, where HSE06 gave 4.2."]}, "notes": ["This functional's exchange is a GGA's, which makes a magnetic insulator's gap far too narrow, or closes it. In our test rev-vdW-DF2 gave NiCl₂ 1.0 eV, where HSE06 gave 4.2."], "structure": {"cell": {"a": 6.008}, "sites": [["Ni", "8c", 0.25, 0.25, 0.25], ["Mn", "4a", 0, 0, 0], ["Sn", "4b", 0.5, 0.5, 0.5]], "relaxed_in": "optB86b-vdW", "starting_structure": "a measured one from the Crystallography Open Database", "before_relaxation": {"space_group": "Fm-3m", "cell": {"a": 6.06}, "sites": [["Ni", "8c", 0.25, 0.25, 0.25], ["Mn", "4a", 0, 0, 0], ["Sn", "4b", 0.5, 0.5, 0.5]]}}, "values": {"volume_Å3_per_atom": 13.55, "density_g_per_cm3": 8.92, "formation_energy_eV_per_atom": -0.165, "band_gap_eV": 0.0, "magnetic_order": "ferromagnetic", "net_spin_moment_μB_per_formula_unit": 4.02, "largest_atomic_spin_moment_μB": 3.49}, "measured": ["Measured at an unlisted temperature: a = 6.060 Å (Physica Status Solidi, Sectio A: Applied Research 76, K117, 1983; COD 1537755). The relaxed volume is 2.5% smaller."], "notes_on_the_results": {"notes": ["Relaxed Ni₂MnSn: space group Fm-3m, 4 atoms in the primitive cell, 13.55 Å³ per atom, 8.92 g/cm³", "Neighbours: Ni has 4 Sn at 2.60 Å, 4 Mn at 2.60 Å and 6 Ni at 3.00 Å. Mn has 8 Ni at 2.60 Å and 6 Sn at 3.00 Å. Sn has 8 Ni at 2.60 Å and 6 Mn at 3.00 Å.", "Formation energy: −0.165 eV per atom, from ferromagnetic fcc Ni (space group Fm-3m), antiferromagnetic γ-Mn (space group I4/mmm, not its usual form) and white Sn (space group I4_1/amd; optB86b-vdW puts this form 23 meV per atom lower than grey Sn).", "Magnetism: ferromagnetic, with a net moment of 4.02 μB per formula unit (μ₀M = 0.865 T). The moments within atomic spheres, whose radii are about 0.4 of each atom's shortest bond and so grow with it, are Ni 0.23, Mn 3.49 μB.", "This is the lowest state found from five collinear starts. On the structure relaxed from parallel spins, rougher runs with fewer k-points give the states these energies in meV per Mn, by the share of Mn–Mn pairs that are opposed: parallel, 0; 1/4 at 4.25 Å and half at 6.01 Å, +52; 2/3 at 4.25 Å and 1/3 at 6.01 Å, +62; half at 4.25 Å and all at 6.01 Å, +71. With each relaxed and with the full k-points, the best other state of short period lies 70 meV per Mn higher. An order that turns over less often, as with two layers up and two down, or unevenly, as with one spin in four, lies closer to parallel spins, at +52 meV per Mn in the rougher runs, but isn't counted as the best other state. The list leaves out further states, from +86 up.", "Band gap (optB86b-vdW): none, so it is a metal. The density of states at the Fermi level, averaged over about 0.1 eV, is 0.63 per eV per atom. Its spin polarisation is 28%, in favour of the minority spin."]}, "run_times": {"this_calculation": ["VASP, optB86b-vdW single point, 6 runs (spin-polarised): from 26 s (4 atoms, 5×5×5 k-mesh, light settings) to 6.6 min (8 atoms, 500 k-points) on 16 vCPUs, summing to 13 min.", "VASP, optB86b-vdW single point, 2 runs (16 atoms, 128 k-points, spin-polarised, light settings): 3.0 to 4.9 min each on 32 vCPUs.", "The learned potential PET-OMat, finite-difference Hessian to precondition DFT's relaxation, 3 runs: from 8 s to 10 s (both of those: 4 atoms) on 4 vCPUs (AMD EPYC), summing to 27 s.", "VASP, optB86b-vdW relaxation, 3 runs (spin-polarised): from 2.5 min (4 atoms, 7×7×7 k-mesh, 4 steps) to 7.8 min (8 atoms, 196 k-points, 4 steps) on 16 vCPUs, summing to 15 min.", "VASP, optB86b-vdW single point with band energies (4 atoms, 2,000 k-points, bands at 83 k-points, spin-polarised): 1.7 min on 16 vCPUs (Intel Xeon).", "Together these used 12 vCPU-hours."]}}